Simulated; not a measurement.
{"step": "Zn(C2H5)(acac)* → Zn(C2H5)* + acac*", "abbreviations": {"acac": "acetylacetonate, C5H7O2"}, "face": "Cu(111)", "about": "Part of a network of reactions for the thermal atomic layer deposition of Cu on itself. The slab was cut from the crystal at rev-vdW-DF2's lattice (a = 3.608 Å), and is 6.2 Å thick, with its lowest 50% of atoms held. In rev-vdW-DF2's tests of this slab with Cl, CO and an adatom, a finer k-mesh than the energies' moved an energy of adsorption by up to 0.02 eV (1.4%), a wider cell (where the site was the same) by 0.03 eV (2.2%), and more held layers by 0.04 eV (3.0%), where the percentages are of those energies' mean size.", "method": "Plane-wave PAW DFT in our DFT code. rev-vdW-DF2 made the structures and vibrations, from starts that learned potentials proposed, and r²SCAN+rVV10, optB88-vdW and RPBE are single points on those structures. optB88-vdW is close kin to rev-vdW-DF2, so their agreement shows little, and RPBE has no dispersion, so it binds large fragments too weakly. A star marks what is adsorbed. Each fragment is alone in its cell on a clean face, where a film that grows is crowded and rough. Energies are electronic, with no zero-point energy unless they say so. The slab is Cu100, with its lowest 50 atoms held, in a cell of 1.41 nm² by 25 Å, with a dipole correction. Its k-mesh is 2×2 shifted for structures and 3×3 shifted for energies, which are extrapolated from a Gaussian smearing of 0.2 eV. Each energy had a search for lower electronic states. rev-vdW-DF2's also tested for a magnet, and the other methods have spin only where it found one. Wavenumbers are with the slab held still, so by the reduced mass the stretch of a bond to one of its atoms is too low, by up to about half where that atom is much the lighter. Reactants and products are each at their lowest found, and apart, from runs that aren't among those timed here. Free molecules and solids were relaxed in rev-vdW-DF2 too, in cells and meshes of their own, and each method has one cutoff for them and the slab. Atoms count as bonded within 1.22 times the sum of their covalent radii plus 0.1 Å, and hollows of different stacking aren't told apart.", "search": "The learned potential PET-MAD began 32 scans, and refined the lowest, which it also tried at 24 other places. Another learned potential climbed from 32 copies of the lowest tops. DFT tried 2 of the lowest paths, and a lower one may exist. Moves between sites and conformers are taken to be faster than the step. One calculator jumped between all these structures, which is the likely cause of any warning on its trajectory's energy.", "known_errors": ["Against 15 barriers of small molecules on Ru, Rh, Ir and NiAl, derived from measurements (three are those of functionals that match molecular beams, one of them RPBE), the mean absolute error was 0.41 eV (46% of the mean size) in rev-vdW-DF2, 0.50 (55%) in r²SCAN+rVV10, 0.35 (39%) in optB88-vdW and 0.16 (18%) in RPBE. On average rev-vdW-DF2 put the 7 from the gas 0.56 eV (77%) too low, the 5 splittings on the surface 0.29 eV (31%) too low and the 3 recombinations 0.28 eV (22%) too high. In rev-vdW-DF2, 29 differences between them of over 0.2 eV (0.87 on average) were 58% off, and 86% had the right sign. So rev-vdW-DF2 missed our pass mark (0.2 eV and 25%, with differences under 50% off and 85% right in sign). RPBE met it. Trends between faces are barely tested. No measured case had a halogen, a precursor or a large ligand, or was on Mo or a silicide.", "In all 26 whole reactions that were checked against tabulated enthalpies (of metal halides, carbonyls and RuO₄), all four methods put the way from the gaseous precursor to the film too far uphill, by a mean 1.6 to 1.9 eV a molecule (47% to 57% of the mean size). Their spread doesn't show this error, and how it's shared among the steps is unknown.", "A random 162 steps were searched again on PET-MAD alone, about three times as hard and from another seed. In rev-vdW-DF2 its top was over 0.1 eV lower (about 14% of a typical barrier) in 24, and that much higher in 11. Only 10 of the lower ones were converged saddles that lead to the products, and those were at most 0.5 eV lower.", "As a test of the program alone, VASP made r²SCAN+rVV10 single points on the same structures for 1099 steps of smaller fragments without spin. Its barriers differed from our DFT code's by a mean 0.004 eV (0.6% of their mean size), and by at most 0.03."], "outcome": "The top is a saddle that was converged on DFT's forces, with a negative curvature along its mode. DFT relaxations from its two sides gave the structures before and after it. Those could stop at 0.05 eV/Å, so either may be a shelf and no true minimum.", "top_above_the_reactants_eV": {"rev-vdW-DF2": 0.29, "r²SCAN+rVV10": 0.32, "optB88-vdW": 0.28, "RPBE": 0.24, "range": "0.08 eV, 28% of their mean size (0.04 eV without RPBE)"}, "top_above_the_free_molecule_eV": {"rev-vdW-DF2": -0.9, "r²SCAN+rVV10": -1.36, "optB88-vdW": -1.09, "RPBE": 0.82, "range": "2.18 eV, 209% of their mean size (0.46 eV without RPBE)", "signs": "differ, but only by RPBE's"}, "reaction_energy_eV": {"rev-vdW-DF2": 0.29, "r²SCAN+rVV10": 0.26, "optB88-vdW": 0.32, "RPBE": 0.04, "range": "0.28 eV, 123% of their mean size (0.06 eV without RPBE)", "signs": "agree"}, "rates": {"about": "By transition-state theory, at kT/h over the highest in free energy of the top and the two sides, with no tunnelling, diffusion or count of equivalent paths. Where two fragments meet, a constant is per site, and is to be multiplied by both coverages. The adsorbate's atoms vibrate harmonically on a rigid slab, with imaginary modes and those under 50 cm⁻¹ raised to that, which understates the entropy of what is loosely bound.", "°C": [200, 300, 400], "forward": {"rev-vdW-DF2_zero_point_change_to_the_top_eV": -0.01, "rev-vdW-DF2_prefactor_over_the_top_at_300_°C_per_s": "7.8e+12", "log10_rate_constant_per_s": {"rev-vdW-DF2": [9.9, 10.4, 10.8], "r²SCAN+rVV10": [9.6, 10.2, 10.6], "optB88-vdW": [10.0, 10.5, 10.9], "RPBE": [10.4, 10.9, 11.2], "range": [0.8, 0.7, 0.6], "range_without_RPBE": [0.4, 0.3, 0.3]}}, "backward": {"rev-vdW-DF2_zero_point_change_to_the_top_eV": -0.01, "rev-vdW-DF2_prefactor_over_the_top_at_300_°C_per_s": "1.3e+12", "log10_rate_constant_per_s": {"rev-vdW-DF2": [12.2, 12.2, 12.2], "r²SCAN+rVV10": [11.7, 11.8, 11.8], "optB88-vdW": [12.7, 12.6, 12.5], "RPBE": [10.1, 10.4, 10.7], "range": [2.6, 2.2, 1.8], "range_without_RPBE": [1.0, 0.8, 0.7]}}, "from_the_gas": {"about": "Of an ideal gas that is trapped at every collision, and then either leaves or takes this step, on 15 sites a nm².", "collisions_per_site_and_s_at_10_Pa": [5800.0, 5300.0, 4900.0], "log10_chance_per_collision": {"rev-vdW-DF2": [0.0, 0.0, 0.0], "r²SCAN+rVV10": [0.0, 0.0, 0.0], "optB88-vdW": [0.0, 0.0, 0.0], "RPBE": [-14.1, -12.5, -11.3], "range": [14.1, 12.5, 11.3], "range_without_RPBE": [0.0, 0.0, 0.0]}}}, "in_rev-vdW-DF2": {"apart": {"Zn(C2H5)(acac)*": "Zn to 3 Cu; C to 1 Cu", "Zn(C2H5)*": "Zn to 3 Cu", "acac*": "O to 2 Cu (×2)"}, "along_the_path": {"before": {"eV_against_the_top_on_the_structures_mesh": -0.27, "parting_Zn1–O22_Å": 2.0, "bonded": "Zn to 3 Cu"}, "top": {"eV_against_the_top_on_the_structures_mesh": 0.0, "parting_Zn1–O22_Å": 2.46, "bonded": "Zn to 2 Cu; O to 1 Cu (×2)"}, "after": {"eV_against_the_top_on_the_structures_mesh": -0.08, "parting_Zn1–O22_Å": 3.4, "bonded": "Zn to 3 Cu; O to 2 Cu (×2)"}}, "at_the_top": {"bonds_to_the_slab_Å": {"Zn1–Cu(s)": [2.46, 2.5], "O14–Cu(s)": [2.12], "O22–Cu(s)": [2.23]}, "own_bonds_Å": {"Zn1–C2": 1.98, "C2–C5": 1.53, "C9–C13": 1.5, "C13–O14": 1.29, "C13–C15": 1.41, "C15–C17": 1.41, "C17–C18": 1.5, "C17–O22": 1.3}, "bader_charge_e": -0.38, "bader_charges_e": {"Zn1": 0.62, "C2": -0.25, "C5": 0.04, "C9": 0.0, "C13": 0.73, "O14": -1.15, "C15": -0.05, "C17": 0.72, "C18": 0.01, "O22": -1.16}, "work_function_eV": {"clean": 5.04, "with_it": 4.36}, "d_band_centre_of_the_bonded_atoms_when_clean_eV": -2.45, "largest_move_of_a_slab_atom_Å": 0.12, "wavenumbers_cm-1": "47i 23 25 38 48 62 65 84 93 103 118 121 130 136 151 184 223 226 242 366 401 492 500 523 614 621 634 785 893 915 920 921 983 993 996 997 1009 1112 1170 1206 1245 1311 1335 1337 1359 1397 1404 1407 1418 1421 1441 1444 1482 1505 2890 2900 2908 2942 2963 2977 2983 2986 3000 3045 3046 3105", "structure_Å": "Zn1 0.00 0.00 2.04; C2 0.60 -0.18 3.92; H3 1.06 0.77 4.21; H4 -0.31 -0.33 4.53; C5 1.58 -1.35 4.07; H6 2.48 -1.21 3.45; H7 1.91 -1.46 5.12; H8 1.12 -2.30 3.76; C9 -1.84 -4.09 3.42; H10 -0.78 -4.37 3.57; H11 -2.24 -4.78 2.66; H12 -2.40 -4.22 4.36; C13 -1.92 -2.69 2.89; O14 -1.14 -2.39 1.90; C15 -2.85 -1.78 3.43; H16 -3.45 -2.13 4.27; C17 -3.13 -0.49 2.94; C18 -4.27 0.30 3.50; H19 -3.94 1.34 3.70; H20 -4.68 -0.14 4.41; H21 -5.06 0.36 2.74; O22 -2.46 0.06 1.97; Cu(s) 0.73 -1.11 -0.08; Cu(s) -0.55 1.11 -0.08; Cu(s) -0.59 -3.38 0.11; Cu(s) -3.16 1.08 0.11"}}, "notes": ["Whatever has over nine atoms other than H is in a wider cell than the rest. Each energy is taken against its own cell's clean slab.", "In RPBE the reactant lies above the free molecule at this structure, so that method's rates here mean little.", "No barrier was sought between the gas and its adsorbed state.", "In optB88-vdW the top lies below the reactants or the products, so the barrier is only the rise to the higher of those."], "run_times": ["a search for a fragment's poses with the learned potential PET-MAD (122 atoms): 1,075 s on 16 vCPUs (AMD EPYC).", "a search for a step's saddles with the learned potential PET-MAD (122 atoms): 1,442 s on 16 vCPUs (Intel Xeon).", "rev-vdW-DF2 search for a saddle and its ends in our DFT code, with the learned potential PET-MAD choosing the steps, 2 runs (122 atoms): 1,231 to 3,598 s each on 16 vCPUs (Intel Xeon).", "rev-vdW-DF2 relaxation of a slab in our DFT code (100 atoms): 52 s on 16 vCPUs (AMD EPYC).", "rev-vdW-DF2 single point on a slab in our DFT code, with a search for lower electronic states, 3 runs (100 to 122 atoms): 39 to 840 s each on 16 vCPUs (AMD EPYC, Intel Xeon).", "r²SCAN+rVV10 single point on a slab in our DFT code, with a search for lower electronic states, 2 runs (100 to 122 atoms): 264 to 360 s each on 16 vCPUs (AMD EPYC).", "optB88-vdW single point on a slab in our DFT code, with a search for lower electronic states, 2 runs (100 to 122 atoms): 161 to 194 s each on 16 vCPUs (AMD EPYC, Intel Xeon).", "RPBE single point on a slab in our DFT code, with a search for lower electronic states, 2 runs (100 to 122 atoms): 118 to 156 s each on 16 vCPUs (AMD EPYC, Intel Xeon).", "searches for saddles and their ends with a learned potential, and not DFT (122 atoms): 37 s on one shared H100.", "rev-vdW-DF2 force constants of an adsorbate by finite differences in our DFT code, 4 runs (122 atoms): 1,382 to 4,355 s each on 16 vCPUs (AMD EPYC, Intel Xeon)."]}